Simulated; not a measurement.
{"formula": "Ba2LaCu3O7", "space_group": "Pmmm", "property": "surface energy and work function", "of": {"face": "(0 1 0)", "terminations": ["Ba2LaO3, with Cu3O4 at 1.96 Å beneath it as cut", "Cu3O4, with Ba2LaO3 at 1.96 Å beneath it as cut"]}, "method": {"name": "r²SCAN on a slab", "program": "dft", "known_error": "In our r²SCAN tests on four faces of Fe and Ni, work functions were 0.25 to 1.0 eV too low, and Fe's mean surface energy matched measurement; other magnets' are untested."}, "notes": ["The slab was started in the crystal's magnetic order, and no other was tried at the face.", "The surface stress is rough: in our test on one face of a metal, it went from 0.8 to 1.9 N/m with the mesh and the thickness.", "The moments are sizes, for each element's outermost atoms, however deep those lie. Each is within a sphere whose radius is about 0.4 of its atom's shortest bond, so a change in that bond at the face changes the value by that alone.", "The cut breaks 13.1 Ba–O (2.77 to 2.94 Å), 6.6 Cu–O (1.96 to 1.97 Å) and 4.4 La–O (2.52 Å) bonds per nm², for the two new faces together.", "The slab's two sides differ, so its energy and stress are their means, and any pair of numbers is in the order of the terminations.", "The slab is bare and stoichiometric. A learned potential (PET-OMat) chose its cut and starting positions, from which r²SCAN relaxed it, with its middle held. A reconstruction may have been missed, and no other thickness was tried.", "The remaining notes are on the crystal's structure and ground state.", "Without a U, r²SCAN can turn an insulating oxide or halide with moments into a metal.", "r²SCAN can give a metal moments that are too large, or that the real one lacks, and can choose the wrong order."], "caution": "Some of these results are doubtful; see the notes after them.", "values": {"mean_surface_energy_J_per_m2": 1.03, "work_function_eV": null, "mean_tensile_surface_stress_averaged_over_directions_N_per_m": 2.0, "outer_atoms_move_out_from_slab_middle_A": [{"La": -0.06, "Ba": -0.15, "O": {"least": -0.09, "greatest": 0.09}}, {"O": {"least": -0.09, "greatest": 0.16}, "Cu": -0.06}], "moment_within_spheres_of_topmost_atoms_μB": [{"Cu": {"least": 0.04, "greatest": 0.49}}, {"Cu": 0.57}], "their_moment_within_spheres_in_the_crystal_μB": [{"Cu": {"least": 0.02, "greatest": 0.43}}, {"Cu": {"least": 0.02, "greatest": 0.43}}]}, "structure": {"cell": {"a": 3.888, "b": 3.912, "c": 11.781}, "sites": [["Ba", "2q", 0, 0, 0.3214], ["La", "1a", 0, 0, 0], ["Cu", "1h", 0.5, 0.5, 0.5], ["Cu", "2t", 0.5, 0.5, 0.1566], ["O", "1d", 0.5, 0, 0.5], ["O", "2r", 0, 0.5, 0.1347], ["O", "2s", 0.5, 0, 0.1337], ["O", "2t", 0.5, 0.5, 0.3436]], "relaxed_in": "r²SCAN", "starting_structure": "a calculated one from the Materials Project", "slab": {"atoms": 78, "thickness_A": 11.7, "surface_cell": {"a": 7.78, "b": 12.41, "gamma": 108.3}}}, "ground_state": {"method": "r²SCAN", "program": "dft", "energy_above_hull_meV_per_atom": 5, "magnetic_order": "antiferromagnetic"}, "notes_on_the_results": {"notes": ["The crystal has next to no gap, but the slab has one of 0.22 eV, and its Fermi level is taken at the middle of that. So its levels are unreliable, and aren't given as values.", "The remaining notes are on the crystal's structure and ground state.", "Learned potentials relaxed some other structures of this formula and put them higher, and DFT didn't calculate them, so one may still be lower."]}, "run_times": {"this_property": ["The learned potential PET-OMat, first guess at the structure, which DFT may not use (26 atoms): 15 s on 4 vCPUs (Intel Xeon).", "The learned potential PET-OMat, screening and relaxations of candidate slabs, 4 runs: from 41 s (at most 96 atoms, 1 face) to 2.8 min (at most 140 atoms, 6 faces) on 16 vCPUs, summing to 6.6 min.", "r²SCAN relaxation in a fixed cell, 4 runs (spin-polarised, cell with vacuum): from 32 s (26 atoms, 49 k-points, 4 steps) to 3.5 min (78 atoms, 15 k-points, 8 steps) on 16 vCPUs (AMD EPYC), summing to 8.1 min.", "r²SCAN single point, 6 runs (spin-polarised): from 41 s (26 atoms, 100 k-points, cell with vacuum) to 4.0 min (78 atoms, 49 k-points, cell with vacuum) on 16 vCPUs (AMD EPYC), summing to 15 min.", "r²SCAN single point with band energies (78 atoms, 49 k-points, bands at 15 k-points, spin-polarised, cell with vacuum): 3.8 min on 16 vCPUs (AMD EPYC).", "Together these used 8.9 vCPU-hours.", "These runs were for 3 cuts of its faces together."]}}